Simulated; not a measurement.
{"formula": "Y2Rh5GaB2", "space_group": "P4/mbm", "property": "Bader charges", "method": {"name": "r²SCAN, with Bader's analysis of the density", "program": "our DFT code", "known_error": "In our tests on over 100 crystals, our DFT code's and VASP's mean charges of an element differed by 0.01 e in the median, and by about 0.3 e at most, in perchlorates, where our DFT code's match a calculation with all the electrons."}, "notes": ["Sites are numbered by element in the order of the structure's list, and are given only where an element's atoms differ by 0.05 e or more.", "A Bader charge is not an oxidation state: in a salt it's usually smaller, and in an alloy it also counts how the atoms share the space.", "Our own script averages the atoms' charges, and gives any maximum of the density on a bond between two like atoms of a non-metal or metalloid to those atoms.", "Electrons between the atoms, as in an electride, count as an atom's unless the density has a maximum there."], "structure": {"cell": {"a": 9.456, "c": 3.161}, "sites": [["Y", "4g", 0.1758, 0.6758, 0], ["Rh", "2c", 0, 0.5, 0.5], ["Rh", "8j", 0.0696, 0.2194, 0.5], ["Ga", "2a", 0, 0, 0], ["B", "4g", 0.3778, 0.8778, 0]], "relaxed_in": "r²SCAN", "starting_structure": "a calculated one from the Alexandria database"}, "values": {"mean_charges_e": {"Y": 1.69, "Rh": -0.66, "Ga": 0.3, "B": -0.19}, "charges_of_unlike_sites_e": {"Rh1": -0.55, "Rh2": -0.69}, "mean_basin_volumes_Å3": {"Y": 12.8, "Rh": 17.2, "Ga": 13.7, "B": 8.0}}, "ground_state": {"method": "r²SCAN", "program": "our DFT code", "energy_above_hull_meV_per_atom": 0, "magnetic_order": "none"}, "run_times": {"this_property": ["Our DFT code, r²SCAN single point with Bader charges (20 atoms, 324 k-points): 30 s on 16 vCPUs (Intel Xeon)."]}}